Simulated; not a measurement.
{"formula": "TaV2O6", "space_group": "Amm2", "property": "relaxed structure and formation energy", "method": {"name": "r²SCAN+U (U = 1 eV on V)", "program": "dft", "known_error": "On oxides and halides with a U in our tests, it missed measured formation enthalpies by 0.03 eV per atom and volumes by 1% on average. Its competing phases and elements may have used any of our builds. Put on one zero, their energies agreed within 0.13 meV per atom in nine of ten, but about one magnetic run in fifty ended in another state."}, "notes": ["A learned potential took the relaxation's first steps, and DFT finished it. No distortion of lower symmetry was looked for, except any that an order of spins or orbitals brings, so the crystal may be unstable against one.", "The values with spin–orbit coupling rest on a further run, with no atom moved and the spins started along c. All the others leave it out.", "The hull is built from a list of measured and predicted phases of these elements, in the same method. Most of those were relaxed by a learned potential and then loosely by DFT, which in a few left the potential's cell as it was.", "The energies of the metals with a U, and of O₂, F₂ and Cl₂, each have a shift that is fitted to measured formation enthalpies.", "A label such as Ta1 counts that element's sites, in the structure's order.", "The formation energy is relative to bcc Ta, V's fitted energy and O₂'s fitted energy.", "In our tests on oxides, the gap in r²SCAN with a U missed measured ones by 0.5 eV on average, and was about as often too wide as too narrow.", "r²SCAN+U can choose the wrong magnetic order, or give one to a crystal that really has none.", "With a U, an order of the d orbitals can distort a crystal far more than it really does."], "caution": "Some of these results are doubtful; see the notes after them.", "values": {"formation_energy_eV_per_atom": -2.788, "energy_above_hull_meV_per_atom": 7, "band_gap_eV": 0.38, "gap_is_direct": true, "least_direct_gap_eV": 0.38, "density_g_per_cm3": 6.55, "volume_Å3_per_atom": 10.66, "magnetic_order": "ferromagnetic", "kind_of_order_is_decided_in_this_method": true, "net_moment_μB_per_formula_unit": 3.0, "formation_energy_with_spin_orbit_eV_per_atom": -2.786, "band_gap_with_spin_orbit_eV": 0.38, "dimensions_of_bonding": 3, "is_polar": true, "nearest_neighbours_Å": {"V–O": 1.79, "Ta–O": 1.9}, "neighbours": {"Ta1 and Ta2": "6 O at 1.90 to 2.09 Å [TaO₆ octahedron, uneven bonds, angles 80 to 104°]", "V1": "6 O at 1.94 to 2.04 Å [VO₆ octahedron, angles 81 to 101°]", "V2": "6 O at 1.79 to 2.06 Å [VO₆ octahedron, uneven bonds, angles 80 to 99°]", "O1, O2 and O5": "1 Ta at 1.90 to 2.06 Å and 2 V at 1.94 to 2.01 Å", "O3 and O6": "1 Ta at 1.90 to 1.99 Å and 2 V at 1.96 to 2.06 Å", "O4": "2 V at 1.79 and 2.04 Å and 1 Ta at 2.09 Å"}, "shortest_distances_of_other_pairs_Å": {"V–V": 3.0, "Ta–V": 3.02}, "lowest_mixture_of_other_formulas": [{"formula": "TaVO4", "space_group": "I4_1md", "share_of_atoms": 0.667, "formation_energy_eV_per_atom": -2.959, "structure_is_from": "the Materials Project"}, {"formula": "VO2", "space_group": "P2_1/c", "share_of_atoms": 0.333, "formation_energy_eV_per_atom": -2.465, "structure_is_from": "our own calculations"}], "energy_above_that_mixture_meV_per_atom": 7}, "structure": {"cell": {"a": 9.049, "b": 6.5, "c": 6.526}, "sites": [["Ta", "2a", 0, 0, 0], ["Ta", "2b", 0.5, 0, 0.4671], ["V", "4c", 0.1658, 0, 0.4961], ["V", "4c", 0.3328, 0, 0.9718], ["O", "2a", 0, 0, 0.2915], ["O", "2a", 0, 0, 0.684], ["O", "4c", 0.3346, 0, 0.2878], ["O", "4c", 0.3391, 0, 0.697], ["O", "4e", 0.5, 0.195, 0.9948], ["O", "8f", 0.1686, 0.1967, 0.9867]], "relaxed_in": "r²SCAN+U (U = 1 eV on V)", "before_relaxation": {"source": "a calculated one from the Alexandria database", "space_group": "P4_2/mnm", "cell": {"a": 4.656, "c": 9.19}, "sites": [["Ta", "2a", 0, 0, 0], ["V", "4e", 0, 0, 0.3338], ["O", "4f", 0.3043, 0.3043, 0], ["O", "8j", 0.2999, 0.2999, 0.3356]]}}, "notes_on_the_results": {"notes": ["The crystal's relaxation began in space group P4_2/mnm with 18 atoms in the primitive cell, and didn't keep that symmetry.", "Through its 6 O, each Ta shares edges with 2 V, and corners with 8 V. Through its 6 O, each V shares edges with 1 Ta and 1 V, and corners with 4 Ta and 4 V (V–O–V 128 to 131°).", "Another structure of this formula, one from Alexandria in space group Pmn2_1, lies 5 meV per atom above the crystal, which counts as a tie, and has nearly the same volume.", "Occupations of the d shells' natural orbitals, out of 1 for each spin, with U = 1 eV on V: V1, majority 0.97, 0.87, 0.29, 0.23, 0.16 and minority 0.23, 0.21, 0.11, 0.08, 0.07; V2, majority 0.98, 0.35 × 2, 0.29, 0.25 and minority 0.28, 0.27, 0.15 × 2, 0.08.", "The electrons with a U may settle in several states, and this is the lowest that a search found in this cell. The orbitals with a U have less symmetry than the starting structure, and the atoms were free to follow.", "The band gap is direct, at the zone-boundary point k = (0, 0, 1). Both edges of the gap belong to the majority spin. Here k is in the reciprocal axes of the conventional cell."]}, "run_times": {"relaxation_and_ground_state": ["The learned potential PET-OMat, first guess at the structure, which DFT may not use (18 atoms): 14 s on 4 vCPUs (Intel Xeon).", "r²SCAN+U single point, 10 runs (18 atoms): from 13 s (32 k-points, spin-polarised, light settings) to 42 s (48 k-points, spin-polarised) on 4 vCPUs (AMD EPYC), summing to 4.5 min.", "r²SCAN+U single point, 31 runs (spin-polarised): from 11 s (18 atoms, 100 k-points, light settings) to 88 s (36 atoms, 98 k-points) on 16 vCPUs (AMD EPYC), summing to 18 min.", "r²SCAN+U search for the lowest filling of the orbitals, 3 runs (18 atoms, spin-polarised, light settings): from 14 s (16 k-points) to 8.6 min (18 k-points) on 4 vCPUs (AMD EPYC), summing to 12 min.", "r²SCAN+U relaxation, 11 runs (spin-polarised): from 24 s (18 atoms, 100 k-points, 10 steps) to 2.6 min (36 atoms, 60 k-points, 9 steps) on 16 vCPUs (AMD EPYC), summing to 13 min.", "r²SCAN+U single point with band energies, 2 runs (18 atoms, 196 k-points, spin-polarised): 19 s (bands at 4 k-points) and 30 s (bands at 113 k-points) on 16 vCPUs (AMD EPYC).", "r²SCAN+U single point with band energies (18 atoms, 64 k-points, bands at 14 k-points, spin-polarised): 27 s on 4 vCPUs (AMD EPYC).", "r²SCAN+U+SOC single point with band energies (18 atoms, 64 k-points, bands at 14 k-points): 81 s on 16 vCPUs (AMD EPYC).", "Together these used 9.9 vCPU-hours."]}}